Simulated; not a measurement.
{"material": "amorphous SiO₂/largely crystalline HfO₂ with an oxide layer of 75% Ta and 25% Sc", "family": "dipole layers between amorphous silica and largely crystalline hafnia", "design": {"dopant": "Sc", "codopant": "Ta", "share": 75}, "added_cations_1e14_per_cm2": {"Sc": 1.81, "Ta": 5.44}, "method": "Learned potentials made this structure. NEP89 quenched the two films, and PET-MAD relaxed them, and then, with every mass set to 25 u, melted the middle of the stack at 5000 K, held it at 3200 K for 4.5 ps, cooled it to 1400 K in 9 ps and then to 100 K, and relaxed it. r²SCAN at 500 eV (PAW, Γ point, dipole correction) then relaxed it for up to 12 steps, towards 0.12 eV/Å. Atoms tagged 0 stayed where the potentials put them, and those tagged 2 moved as one body. The undoped stacks' and crystalline oxides' values were calculated beforehand in the DFT code, with the same PAW files. A threshold shift is the vacuum step of a blank, which is the same stack with a layer of HfO₂, less this stack's.", "check_against_measurements": "This method missed its check: for six elements, differences between mean shifts were 0.32 V off, where 0.25 was allowed and predicting no change gives 0.44. That supports a large change's direction, and not its size. The other quantities are unchecked. Measured with Sc alone, in other stacks: −0.05 V for a whole film of its oxide, with fixed charge taken out (Adachi et al., ECS Transactions 11(4), 157, 2007).", "limits": "There is no silicon channel, gate metal or fixed charge, and the layer was put at the interface by hand. The potentials have no explicit long-range electrostatics. PET-MAD's energies favour large dipoles more than r²SCAN's do, so it probably exaggerates differences between layers. The slab's free faces can set its gap. The melt's height is fixed by an assumed volume for each oxide, which the added thickness mostly repeats.", "note": "This is one small glass. Its step scatters from glass to glass by 0.6 to 1.2 V, depending on the layer, so only the mean of many is a prediction. A state's shares are as the DFT code divides it among the atoms, and another division would give other shares.", "zero_of_the_shifts": "The blank only adds HfO₂ to HfO₂, which should shift nothing, yet its vacuum step lies 0.26 ± 0.05 V from that of the stack with no layer, for an unknown cause. So the zero of these shifts is unsure by about that much, and those from the blank were mostly more negative than the measured ones. This layer's mean shift is negative from the blank and positive from the stack with no layer, so the calculation doesn't show which way it moves a threshold.", "threshold_shift_of_all_cells_V": {"mean": -0.075, "standard_error": 0.071, "cells": 124, "mean_from_the_stack_with_no_layer": 0.193}, "r2SCAN": {"vacuum_step_hafnia_less_silica_eV": -1.899, "slab_gap_eV": 4.111, "highest_filled_state_shares": {"O": 0.95, "Si": 0.0, "Hf": 0.04, "Ta": 0.01, "Sc": 0.01}, "lowest_empty_state_shares": {"O": 0.37, "Si": 0.0, "Hf": 0.13, "Ta": 0.5, "Sc": 0.0}, "threshold_shift_V": 0.306, "largest_force_left_eV_per_angstrom": 0.092, "dopants": {"Sc": {"effective_coordination_number": 5.58, "oxygen_bond_angstrom": 2.108, "share_of_its_oxygens_on_Si": 0.0, "share_of_its_oxygens_on_Hf": 0.75}, "Ta": {"effective_coordination_number": 4.58, "oxygen_bond_angstrom": 1.907, "share_of_its_oxygens_on_Si": 0.23, "share_of_its_oxygens_on_Hf": 0.58}}, "Si_O_Si_bridges": 45, "oxygens_on_one_Si": 6, "O_O_bonds": 0}, "structure_from_the_learned_potentials": {"cell_angstrom": [10.5, 10.5, 30.0], "elements": "O O O Si O O Si O O Si Si Si O O Si Si O Si O Si O Si Si Si O O Si O Si O O O Si Si O O Si O O Si O O Si O O O O O O O O O O Si O Si Si O O Si O O O O O O O O Si O O O O O O O Hf Hf Hf Hf Hf Hf O Hf O Hf O O O O Hf O Hf O O O Hf O O Hf O O O O O O Hf Hf O O O O Hf Hf O O O O O O O O O O Hf O O O O O Hf Hf Hf Hf O Hf O Hf O O O O O Hf O O Ta O O Sc O Ta O Ta O O O O Ta O O O O Sc O O Ta Ta O O", "tags": "10010000100000111011110111110010001010000100001011110011000110000111010121122221211111121222112222112211111121212121211121222121221122221212122111111111111111111111111111", "positions_angstrom": [[1.557, 9.911, 12.759], [1.394, 6.51, 7.732], [8.62, 4.161, 5.475], [0.775, 6.452, 11.324], [8.257, 10.079, 9.015], [5.277, 7.773, 5.947], [3.845, 8.242, 6.515], [9.301, 0.424, 6.913], [4.91, 8.592, 10.148], [4.896, 7.31, 9.225], [1.675, 0.043, 9.101], [8.517, 4.153, 8.603], [9.757, 8.275, 7.646], [2.667, 0.768, 8.064], [8.135, 9.844, 10.726], [7.104, 2.187, 11.569], [6.212, 2.061, 12.952], [6.628, 7.547, 6.801], [4.491, 5.922, 9.919], [2.934, 10.442, 12.051], [3.85, 2.386, 10.128], [8.686, 5.416, 14.158], [4.367, 3.67, 6.518], [5.34, 8.5, 11.681], [9.602, 9.482, 11.384], [10.432, 5.053, 11.519], [8.82, 4.738, 11.469], [0.413, 7.542, 12.467], [2.022, 5.938, 6.35], [6.277, 7.185, 8.368], [6.958, 8.887, 11.5], [3.202, 4.806, 6.383], [3.911, 0.792, 7.053], [8.727, 9.536, 7.564], [6.366, 2.528, 10.116], [3.847, 7.892, 8.119], [0.117, 9.129, 12.646], [3.892, 2.138, 6.095], [4.679, 3.568, 8.107], [0.535, 7.675, 8.453], [0.061, 2.708, 6.644], [8.332, 3.229, 11.801], [7.195, 4.681, 6.145], [7.486, 8.92, 6.733], [1.434, 8.998, 8.697], [0.747, 5.16, 5.633], [9.698, 4.161, 14.203], [3.81, 9.864, 6.272], [0.229, 7.054, 9.919], [7.794, 0.778, 11.317], [9.293, 6.788, 14.774], [3.515, 1.408, 12.492], [7.202, 4.192, 7.683], [10.064, 4.243, 6.295], [8.199, 5.695, 12.615], [3.965, 5.81, 11.464], [5.148, 2.332, 9.036], [7.341, 6.294, 6.084], [0.371, 0.977, 8.899], [3.337, 2.8, 11.615], [2.412, 0.042, 10.522], [2.702, 7.331, 5.76], [9.688, 4.899, 7.746], [8.979, 2.593, 8.72], [5.714, 4.137, 5.667], [2.384, 6.22, 11.417], [4.088, 4.255, 11.963], [8.295, 4.981, 9.962], [9.943, 1.676, 7.768], [4.94, 6.96, 12.188], [5.21, 1.019, 8.049], [4.215, 9.467, 12.345], [10.037, 0.827, 24.525], [6.213, 0.325, 16.892], [10.234, 1.95, 20.137], [1.288, 3.22, 22.509], [3.041, 4.638, 22.99], [1.288, 1.975, 24.097], [8.294, 7.22, 24.1], [9.986, 5.766, 19.029], [6.54, 4.639, 22.99], [8.331, 8.311, 20.365], [1.884, 2.067, 18.461], [6.541, 0.198, 18.839], [0.102, 6.727, 17.296], [9.869, 0.51, 18.735], [10.078, 4.433, 20.868], [8.299, 8.469, 22.518], [1.218, 9.911, 19.024], [1.29, 5.748, 22.71], [10.041, 9.884, 23.003], [1.292, 8.47, 22.517], [1.394, 3.202, 20.252], [4.048, 3.74, 18.545], [10.044, 8.516, 24.479], [3.039, 8.518, 24.473], [8.289, 1.973, 24.095], [3.038, 3.27, 24.465], [4.821, 9.312, 18.758], [3.146, 2.649, 16.845], [10.038, 3.269, 24.47], [4.789, 0.5, 22.706], [7.935, 1.594, 19.227], [9.986, 9.526, 16.621], [6.512, 4.044, 20.695], [3.036, 4.444, 20.886], [3.148, 5.678, 18.495], [2.735, 6.135, 15.383], [4.791, 5.752, 22.702], [8.476, 4.419, 18.864], [6.537, 3.269, 24.461], [8.362, 9.641, 18.808], [3.038, 9.886, 22.999], [3.099, 0.475, 19.184], [3.044, 6.075, 24.518], [2.212, 7.259, 19.607], [8.292, 0.496, 22.711], [10.014, 9.674, 20.881], [1.609, 7.84, 15.182], [2.922, 1.858, 20.714], [3.039, 0.83, 24.521], [6.686, 7.141, 20.784], [1.287, 0.498, 22.712], [4.787, 3.226, 22.507], [6.539, 9.887, 22.998], [9.783, 1.453, 16.968], [6.541, 6.076, 24.517], [10.229, 7.247, 20.428], [8.295, 3.22, 22.509], [8.292, 5.749, 22.706], [4.946, 8.144, 20.435], [4.575, 3.134, 20.391], [4.788, 1.976, 24.091], [4.792, 7.222, 24.096], [10.04, 6.074, 24.522], [10.041, 4.635, 22.995], [5.054, 1.37, 19.533], [1.291, 7.221, 24.101], [4.92, 2.578, 15.729], [6.542, 8.518, 24.47], [4.714, 6.357, 19.594], [4.79, 8.474, 22.514], [6.537, 0.829, 24.519], [8.484, 3.133, 20.364], [2.044, 2.637, 15.15], [4.889, 10.368, 14.706], [0.977, 3.367, 13.813], [1.769, 3.082, 12.077], [7.809, 0.922, 14.906], [6.719, 5.681, 19.276], [3.042, 9.478, 20.851], [9.567, 0.566, 15.31], [8.266, 6.936, 18.861], [5.937, 6.179, 15.833], [9.928, 9.387, 14.121], [4.519, 5.83, 14.657], [3.6, 7.043, 17.021], [7.347, 5.201, 15.031], [10.405, 7.859, 15.839], [1.645, 5.088, 14.057], [1.267, 4.765, 18.932], [2.619, 4.67, 16.694], [6.123, 7.989, 16.004], [4.765, 9.462, 16.576], [10.438, 1.616, 14.099], [5.945, 5.389, 17.47], [5.915, 1.337, 14.784], [1.229, 8.565, 20.441], [3.468, 0.563, 17.193], [6.547, 9.643, 20.776]]}, "structure_after_r2SCAN": {"cell_angstrom": [10.5, 10.5, 30.0], "elements": "O O O Si O O Si O O Si Si Si O O Si Si O Si O Si O Si Si Si O O Si O Si O O O Si Si O O Si O O Si O O Si O O O O O O O O O O Si O Si Si O O Si O O O O O O O O Si O O O O O O O Hf Hf Hf Hf Hf Hf O Hf O Hf O O O O Hf O Hf O O O Hf O O Hf O O O O O O Hf Hf O O O O Hf Hf O O O O O O O O O O Hf O O O O O Hf Hf Hf Hf O Hf O Hf O O O O O Hf O O Ta O O Sc O Ta O Ta O O O O Ta O O O O Sc O O Ta Ta O O", "tags": "10010000100000111011110111110010001010000100001011110011000110000111010121122221211111121222112222112211111121212121211121222121221122221212122111111111111111111111111111", "positions_angstrom": [[1.592, 9.972, 12.718], [1.394, 6.51, 7.732], [8.62, 4.161, 5.475], [0.809, 6.487, 11.315], [8.257, 10.079, 9.015], [5.277, 7.773, 5.947], [3.845, 8.242, 6.515], [9.301, 0.424, 6.913], [4.947, 8.633, 10.094], [4.896, 7.31, 9.225], [1.675, 0.043, 9.101], [8.517, 4.153, 8.603], [9.757, 8.275, 7.646], [2.667, 0.768, 8.064], [8.169, 9.917, 10.7], [7.132, 2.241, 11.528], [6.183, 2.104, 12.848], [6.628, 7.547, 6.801], [4.504, 5.918, 9.898], [2.964, 10.512, 12.023], [3.881, 2.4, 10.134], [8.691, 5.68, 14.103], [4.367, 3.67, 6.518], [5.376, 8.578, 11.624], [9.659, 9.531, 11.285], [10.455, 5.082, 11.566], [8.817, 4.828, 11.459], [0.452, 7.618, 12.419], [2.022, 5.938, 6.35], [6.277, 7.185, 8.368], [6.982, 8.992, 11.482], [3.202, 4.806, 6.383], [3.911, 0.792, 7.053], [8.727, 9.536, 7.564], [6.399, 2.546, 10.07], [3.847, 7.892, 8.119], [0.157, 9.211, 12.544], [3.892, 2.138, 6.095], [4.679, 3.568, 8.107], [0.535, 7.675, 8.453], [0.061, 2.708, 6.644], [8.302, 3.342, 11.825], [7.195, 4.681, 6.145], [7.486, 8.92, 6.733], [1.434, 8.998, 8.697], [0.747, 5.16, 5.633], [9.68, 4.402, 14.19], [3.81, 9.864, 6.272], [0.223, 7.034, 9.908], [7.914, 0.871, 11.291], [9.367, 7.024, 14.699], [3.47, 1.49, 12.489], [7.202, 4.192, 7.683], [10.064, 4.243, 6.295], [8.234, 5.884, 12.536], [4.003, 5.854, 11.447], [5.148, 2.332, 9.036], [7.341, 6.294, 6.084], [0.371, 0.977, 8.899], [3.365, 2.874, 11.596], [2.441, 0.067, 10.498], [2.702, 7.331, 5.76], [9.688, 4.899, 7.746], [8.979, 2.593, 8.72], [5.714, 4.137, 5.667], [2.421, 6.278, 11.372], [4.144, 4.309, 11.956], [8.322, 5.026, 9.94], [9.943, 1.676, 7.768], [4.984, 7.036, 12.108], [5.21, 1.019, 8.049], [4.257, 9.549, 12.285], [10.181, 1.157, 24.243], [6.256, 0.608, 16.617], [10.346, 2.282, 19.847], [1.432, 3.551, 22.227], [3.184, 4.968, 22.708], [1.431, 2.305, 23.815], [8.437, 7.55, 23.818], [10.131, 6.083, 18.791], [6.684, 4.969, 22.708], [8.475, 8.649, 20.081], [1.937, 2.342, 18.221], [6.658, 0.513, 18.557], [0.283, 7.07, 17.119], [10.003, 0.844, 18.42], [10.213, 4.756, 20.593], [8.443, 8.799, 22.236], [1.343, 10.22, 18.762], [1.433, 6.078, 22.428], [10.184, 10.214, 22.721], [1.435, 8.8, 22.235], [1.52, 3.521, 19.98], [4.085, 3.999, 18.305], [10.187, 8.846, 24.198], [3.183, 8.848, 24.191], [8.433, 2.303, 23.813], [3.181, 3.6, 24.183], [4.958, 9.606, 18.5], [3.182, 2.937, 16.6], [10.182, 3.599, 24.188], [4.932, 0.83, 22.424], [8.032, 1.922, 18.945], [10.174, 9.881, 16.455], [6.643, 4.375, 20.422], [3.181, 4.776, 20.612], [3.303, 5.977, 18.246], [2.767, 6.412, 15.11], [4.935, 6.082, 22.42], [8.614, 4.746, 18.595], [6.68, 3.599, 24.179], [8.487, 9.974, 18.523], [3.181, 10.216, 22.717], [3.21, 0.792, 18.941], [3.188, 6.405, 24.236], [2.33, 7.585, 19.286], [8.435, 0.826, 22.429], [10.151, 10.0, 20.605], [1.699, 8.159, 14.995], [3.055, 2.188, 20.457], [3.182, 1.16, 24.239], [6.833, 7.479, 20.518], [1.43, 0.828, 22.43], [4.93, 3.556, 22.225], [6.682, 10.217, 22.716], [9.821, 1.806, 16.681], [6.684, 6.406, 24.236], [10.358, 7.573, 20.18], [8.438, 3.55, 22.227], [8.435, 6.079, 22.424], [5.093, 8.474, 20.183], [4.711, 3.44, 20.121], [4.931, 2.306, 23.809], [4.936, 7.552, 23.814], [10.183, 6.404, 24.24], [10.184, 4.966, 22.713], [5.179, 1.675, 19.269], [1.434, 7.551, 23.819], [4.916, 2.812, 15.509], [6.686, 8.848, 24.188], [4.83, 6.69, 19.377], [4.934, 8.804, 22.232], [6.68, 1.159, 24.237], [8.61, 3.45, 20.073], [1.963, 2.933, 15.001], [4.828, 10.527, 14.579], [0.923, 3.631, 13.632], [1.805, 3.244, 11.957], [7.861, 1.089, 14.674], [6.857, 6.014, 19.029], [3.182, 9.795, 20.576], [9.618, 0.828, 15.065], [8.41, 7.263, 18.595], [5.877, 6.499, 15.694], [9.936, 9.557, 13.985], [4.548, 6.065, 14.427], [3.827, 7.373, 16.698], [7.323, 5.537, 14.94], [10.5, 8.184, 15.661], [1.652, 5.349, 13.863], [1.418, 5.086, 18.679], [2.743, 5.001, 16.455], [6.248, 8.285, 15.816], [4.74, 9.603, 16.386], [10.457, 1.843, 13.798], [5.928, 5.643, 17.31], [5.913, 1.456, 14.72], [1.36, 8.879, 20.161], [3.535, 0.836, 16.972], [6.686, 9.979, 20.496]]}, "run_times": ["melt and quench of 2 cells with the learned potential PET-MAD, 64 runs (170 atoms): 2,195 to 5,505 s each on 4 vCPUs (AMD EPYC, Intel Xeon).", "r²SCAN relaxation, 126 runs (170 atoms): 146 to 971 s each on 16 vCPUs (AMD EPYC, Intel Xeon).", "HSE06 single point, 4 runs (170 atoms): 446 to 531 s each on 16 vCPUs (AMD EPYC)."]}